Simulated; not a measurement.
{"formula": "CeRh3B2", "space_group": "P6/mmm", "property": "magnetic moments under pressure", "method": {"name": "r²SCAN, from cells of slightly less and more volume with the shape and atoms relaxed, at 0 K", "program": "dft", "known_error": "In our tests of r²SCAN on three strongly magnetic metals, the net moment's fall with pressure was within 12% of the measured one in two of them, but three times too small in YFe₂, and in 29 crystals whose d ln m/d ln V was 1 or more, another meta-GGA found no magnetic order in half, and typically differed by a factor of two in the rest."}, "notes": ["The remaining notes are on the crystal's structure and ground state.", "r²SCAN leaves the 4f electron of trivalent Ce at the Fermi level, which can make an insulator a metal. A partly filled 4f shell has several states in r²SCAN, and a calculation can end in one that is up to 0.1 eV per atom above the lowest.", "r²SCAN can give a metal moments that are too large, or that the real one lacks, and can choose the wrong order."], "caution": "The crystal's structure or ground state is in some doubt; see the notes after the results.", "structure": {"cell": {"a": 5.503, "c": 3.047}, "sites": [["Ce", "1a", 0, 0, 0], ["Rh", "3g", 0.5, 0, 0.5], ["B", "2c", "1/3", "2/3", 0]], "relaxed_in": "r²SCAN", "starting_structure": "a measured one from the Crystallography Open Database"}, "values": {"log_moment_slope_with_log_volume": 0.81, "hydrostatic_bulk_modulus_GPa": 220}, "ground_state": {"method": "r²SCAN", "program": "dft", "energy_above_hull_meV_per_atom": 0, "magnetic_order": "ferromagnetic", "kind_of_order_is_decided_in_this_method": false}, "notes_on_the_results": {"notes": ["With 2% less and more volume (steps of 0.02 in ln V), and the shape and atoms relaxed, in the same magnetic order, the pressure changes by +4.59 and −4.19 GPa, which is a bulk modulus of 220 GPa. Each 1% of volume changes a by 0.34% and c by 0.32%.", "The integral of the spin density's size, which is 0.19 μB per atom, changes by −1.62% when squeezed and by +1.63% when stretched, so d ln m/d ln V is 0.81. The net moment changes by −0.015 and +0.016 μB per formula unit.", "The remaining notes are on the crystal's structure and ground state.", "The magnetic order is undecided, since the lowest states are too close to rank with confidence."]}, "run_times": {"this_property": ["r²SCAN relaxation in a fixed cell, 5 runs (6 atoms, 1,296 k-points, spin-polarised, 1 step): 28 to 35 s each on 16 vCPUs (AMD EPYC), summing to 2.6 min."]}}